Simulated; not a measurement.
{"formula": "V5WMo4", "space_group": "P4/mmm", "property": "orbital make-up of the electronic states", "method": {"name": "r²SCAN, with Löwdin's projections of the states", "program": "our DFT code", "known_error": "In our tests on 61 crystals, our DFT code and VASP agreed within 0.05 eV on a centre and 1 point on a share nine times in ten, but another choice of orbitals often changes a share by 10 to 60% of itself, and typically moves a centre by 0.1 eV, or by 0.3 for an early metal's d and 0.7 for a metal's p."}, "notes": ["Our DFT code projects the states on free atoms' orbitals, made orthogonal by Löwdin's method, and our own script averages over energy, so counts and shares are approximate.", "A shell's centre is the mean energy of the middle 80% of its filled states, over all its element's atoms, and its marks are the means around their 10% and 90% points. Its count includes its share of the bonds, so a formally empty shell has one too.", "Energies are from the Fermi level, and states are counted down to −17 eV. A shell may have gaps between its marks, so its centre is a mean and needn't be a level. Weight in a distant band can pull a mark far out, and the centre too.", "Densities of states are of both spins, and are converged to about 5%, except beside narrow peaks and in dips. Those at the Fermi level are averaged over about 0.1 eV, so beside a steep edge they take in its tail.", "The rest of the states lies in shells that aren't named, such as most elements' outer s, or in no orbital, as between the atoms. Most metals' empty p shells aren't projected on, so their neighbours' counts and shares take in part of that weight.", "These states are calculated without spin–orbit coupling, which would split W 5d."], "values": {"filled_shells": {"V 3d": {"electrons_per_atom": 3.9, "centre_eV": -1.6, "lower_mark_eV": -3.5, "upper_mark_eV": -0.3}, "W 5d": {"electrons_per_atom": 5.0, "centre_eV": -2.23, "lower_mark_eV": -4.0, "upper_mark_eV": -0.5}, "Mo 4d": {"electrons_per_atom": 5.4, "centre_eV": -2.13, "lower_mark_eV": -3.8, "upper_mark_eV": -0.5}}, "states_at_the_fermi_level_per_eV_per_atom": 0.65, "mean_states_per_eV_per_atom_in_ranges_from_the_fermi_level": {"−1.5 to 0 eV": 1.39, "−0.3 to 0 eV": 1.04, "0 to 0.3 eV": 0.55, "0 to 1.5 eV": 0.57}, "shares_at_the_fermi_level_percent": {"V 3d": 46, "Mo 4d": 27, "W 5d": 7, "the rest": 20}, "states_at_the_fermi_level_per_eV_per_atom_of_its_element": {"V 3d": 0.6, "W 5d": 0.46, "Mo 4d": 0.45}}, "structure": {"cell": {"a": 3.058, "c": 15.298}, "sites": [["V", "1a", 0, 0, 0], ["V", "2g", 0, 0, 0.1997], ["V", "2g", 0, 0, 0.3992], ["W", "1d", 0.5, 0.5, 0.5], ["Mo", "2h", 0.5, 0.5, 0.0999], ["Mo", "2h", 0.5, 0.5, 0.2998]], "relaxed_in": "r²SCAN", "starting_structure": "a calculated one from the Alexandria database"}, "ground_state": {"method": "r²SCAN", "program": "our DFT code", "energy_above_hull_meV_per_atom": 3, "magnetic_order": "none"}, "notes_on_the_results": {"notes": ["Within 1.5 eV of the Fermi level the density of states, per eV and atom and averaged over about 0.1 eV, is highest (1.80) at −0.60 eV. It stays above half of that from −2.63 to −0.12 eV, which reaches beyond those 1.5 eV. Within 1.5 eV of the Fermi level it is lowest (0.39) at +0.55 eV."]}, "run_times": {"this_property": ["Our DFT code, r²SCAN single point with density of states (10 atoms, 432 k-points, 2,205-point k-mesh for the density of states): 18 s on 16 vCPUs (AMD EPYC)."]}}